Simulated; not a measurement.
{"formula": "Sr6Mg2In", "space_group": "Fmmm", "property": "relaxed structure and formation energy", "method": {"name": "r²SCAN", "program": "dft", "known_error": "On alloys and other crystals with few anions or none in our tests, it missed measured formation enthalpies by 0.05 eV per atom and volumes by 1.5% on average. Its competing phases and elements may have used any of our builds. Put on one zero, their energies agreed within 0.13 meV per atom in nine of ten, but about one magnetic run in fifty ended in another state."}, "notes": ["A learned potential took the relaxation's first steps, and DFT finished it. No distortion of lower symmetry was looked for, except any that an order of spins or orbitals brings, so the crystal may be unstable against one.", "The hull is built from a list of measured and predicted phases of these elements, in the same method. Most of those were relaxed by a learned potential and then loosely by DFT, which in a few left the potential's cell as it was.", "The states at the Fermi level are averaged over about 0.1 eV.", "A label such as Sr1 counts that element's sites, in the structure's order.", "The formation energy is relative to fcc Sr (ferromagnetic in r²SCAN, unlike the real metal; the moments lower that metal by about 8 meV per Sr atom), hcp Mg and tetragonal In.", "Our list of phases has no other structure of this formula, so none was compared."], "caution": "Some of these results are doubtful; see the notes after them.", "values": {"formation_energy_eV_per_atom": -0.153, "energy_above_hull_meV_per_atom": 36, "cohesive_energy_eV_per_atom": 2.0, "band_gap_eV": 0.0, "states_at_fermi_level_per_eV_per_atom": 0.86, "unenhanced_sommerfeld_coefficient_mJ_per_K2_per_mol_of_atoms": 2.04, "density_g_per_cm3": 3.0, "volume_Å3_per_atom": 42.34, "magnetic_order": "ferromagnetic", "kind_of_order_is_decided_in_this_method": false, "net_moment_μB_per_formula_unit": 0.28, "dimensions_of_bonding": 3, "is_polar": false, "nearest_neighbours_Å": {"Sr–In": 3.53, "Sr–Mg": 3.57}, "neighbours": {"Sr1": "2 In at 3.54 Å, 2 Mg at 3.63 Å and 9 Sr at 3.94 to 4.50 Å", "Sr2": "1 In at 3.53 Å, 3 Mg (1 at 3.57 and 2 at 3.60 Å) and 9 Sr at 4.11 to 4.46 Å", "Mg": "8 Sr (2 at 3.57, 4 at 3.60 and 2 at 3.63 Å)", "In": "8 Sr (4 at 3.53 and 4 at 3.54 Å) [cube]"}, "lowest_mixture_of_other_formulas": [{"formula": "Sr28In11", "space_group": "Imm2", "share_of_atoms": 0.394, "formation_energy_eV_per_atom": -0.388, "structure_is_from": "the Materials Project"}, {"formula": "SrMg2", "space_group": "P6_3/mmc", "share_of_atoms": 0.333, "formation_energy_eV_per_atom": -0.111, "structure_is_from": "the Materials Project"}, {"formula": "Sr", "share_of_atoms": 0.273}], "energy_above_that_mixture_meV_per_atom": 36}, "structure": {"cell": {"a": 5.881, "b": 14.677, "c": 17.658}, "sites": [["Sr", "8h", 0, 0.3659, 0], ["Sr", "16m", 0, 0.1407, 0.1621], ["Mg", "8i", 0, 0, 0.3271], ["In", "4a", 0, 0, 0]], "relaxed_in": "r²SCAN", "before_relaxation": {"source": "a calculated one from the Alexandria database", "space_group": "Fmmm", "cell": {"a": 5.878, "b": 14.547, "c": 17.593}, "sites": [["Sr", "8h", 0, 0.3627, 0], ["Sr", "16m", 0, 0.1421, 0.1631], ["Mg", "8i", 0, 0, 0.3287], ["In", "4a", 0, 0, 0]]}}, "notes_on_the_results": {"notes": ["Its moments are too faint for the states to be ranked, so the kind of order isn't decided.", "The relaxed crystal is itself among the listed phases, one from Alexandria.", "DFT often gives a metal weak moments that the real one lacks, so this one's may not be real."]}, "run_times": {"relaxation_and_ground_state": ["The learned potential PET-MAD, first guess at the structure, which DFT may not use (9 atoms): 13 s on 4 vCPUs (AMD EPYC).", "r²SCAN single point, 8 runs (9 atoms): from 6 s (81 k-points, light settings) to 48 s (81 k-points, spin-polarised, light settings) on 4 vCPUs (AMD EPYC), summing to 3.3 min.", "r²SCAN single point, 2 runs (spin-polarised, light settings): 10 s (9 atoms, 81 k-points) and 16 s (18 atoms, 40 k-points) on 16 vCPUs (AMD EPYC).", "r²SCAN relaxation, 2 runs (9 atoms, spin-polarised): 32 s (160 k-points, 5 steps) and 53 s (324 k-points, 3 steps) on 16 vCPUs (AMD EPYC).", "r²SCAN single point with band energies (9 atoms, 324 k-points, bands at 121 k-points, spin-polarised): 46 s on 16 vCPUs (AMD EPYC).", "Together these used 56 vCPU-minutes."]}}